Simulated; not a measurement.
{"material": "amorphous Ca₅₉Zr₂₀Mg₁₆P₅", "nominal_atomic_percent": {"Ca": 59.0, "Mg": 16.0, "P": 5.0, "Zr": 20.0}, "how_its_cells_were_made": "The learned potential PET-MAD-S 1.6 cooled 6 melts of about 100 atoms (starting temperature 1700 to 2100 K) at 19 to 23 K/ps, with its pressure corrected to DFT's, to 45% of their starting temperature, and then to 300 K in a few ps. VASP, in r²SCAN at one k-point, without spin, then relaxed each glass's atoms and volume at 0 K. So fast a quench leaves more disorder than a real glass has, and the composition may really crystallise or unmix.", "caution": "Some of these results are doubtful; see the notes after them.", "cells": 6, "density": {"method": "The volume that VASP's r²SCAN gave after the learned potential's quench.", "known_error": "Against 31 measured amorphous metals it was 3% high on average, and its root-mean-square error in a change was 9%.", "g_per_cm3": 2.31}, "resistivity": {"method": "Calculated by the Kubo–Greenwood formula, in r²SCAN without spin, by our plane-wave PAW DFT code, at 500 eV on a shifted 3×3×3 mesh. The formula's delta function is broadened to a half-width of 0.1 eV at 1/e of its height. The cells' conductivities are averaged over the axes and then over the cells. The structure is VASP's relaxed one, with no thermal motion, so the temperature enters only by the Fermi function. Spin–orbit coupling, localisation beyond the cell, and a real sample's impurities, voids and surfaces are left out.", "known_error": "It narrowly missed our bar on 93 measured amorphous metals with under 40% of Mn, Fe and Co. It was about 10% low on average, and the root-mean-square error of the logarithm was 26% (32% among films), against 53% for one constant. By a split made afterwards, the 71 that are based on transition metals give 21% against 28%, with 83% of clearly different pairs in the right order, where our bar is 85%. All ten that measure over 300 µΩ cm came out at 0.4 to 0.7 of that. Only one of the 93 held nitrogen, and none was a boride or phosphide of an early transition metal.", "numerical_tests": "In tests on other cells, a 4×4×4 mesh moved seven resistivities by −2 to +7%. In PBEsol, 200 atoms moved three glasses' by about 1%, and raised a better conductor's by 19%. Our own sum on VASP's matrix elements agreed within 3% in three cells, in r²SCAN and PBEsol.", "at_300_k_microohm_cm": 143.0, "its_standard_error_over_the_cells": 3.0, "by_cell_microohm_cm": {"1": 152.0, "2": 142.0, "3": 143.0, "4": 153.0, "5": 139.0, "6": 134.0}, "at_other_broadenings_microohm_cm": {"0.05 eV": 146.0, "0.2 eV": 145.0, "0.4 eV": 162.0}, "notes_on_the_results": {"cautions": ["Among the checked alloys that were calculated at 100 to 200 µΩ cm, one constant did as well as this method (22%), so a small difference from another such alloy may not be real."]}}, "thermal_conductivity": {"method": "The electrons' part is from the same Kubo–Greenwood sums, in r²SCAN without spin, by our plane-wave PAW DFT code. The vibrations' part is by the harmonic theory of Allen and Feldman, in r²SCAN without spin, by our plane-wave PAW DFT code. That relaxed the atoms of cells 1 and 2 again, and found the force constants by perturbation theory, at 500 eV and Γ with the levels smeared by 0.2 eV. They were interpolated to 4×4×4 wavevectors, and the theory's delta function was given a standard deviation of 0.42 to 0.44 meV. The structure is frozen at every temperature. Anharmonicity and the long free paths of sound waves are left out.", "known_error": "It failed our check on 17 totals from laboratories, with a root-mean-square error of the logarithm of 44%, against 42% for a guess from one resistivity for all. Without one paper's three Fe–Sn films, whose values are indirect, those are 27 and 39%. By a split made afterwards, the seven non-magnetic ones, all bulk glasses of Zr or Pd, give 9 and 15%, but are too few to judge by. The electrons' part has the resistivity's error. In five non-magnetic glasses the vibrations' part was 0.4 to 0.8 of what the measured total leaves after the Wiedemann–Franz law. Only room temperature was compared.", "cautions": ["Some of these results are doubtful; see the notes after them."], "total_at_300_k_w_per_m_k": 5.51, "electrons_part_at_300_k_w_per_m_k": 5.12, "their_lorenz_number_v2_per_k2": 2.45e-08, "vibrations_part_at_300_k_w_per_m_k": 0.38, "total_by_temperature_w_per_m_k": {"100 K": 2.03, "150 K": 2.91, "200 K": 3.78, "250 K": 4.64, "300 K": 5.51, "400 K": 7.24, "500 K": 8.97, "600 K": 10.7}, "notes_on_the_results": {"cautions": ["In cell 1, some interpolated modes away from Γ are imaginary, and are left out."]}}, "thermopower": {"method": "The same Kubo–Greenwood sums, in r²SCAN without spin, by our plane-wave PAW DFT code.", "known_error": "It isn't converged in the mesh or the broadening, and halving or doubling that flipped its sign in about a third of 270 alloys. In three papers' nine glasses, eight of them based on Ca or Ga, its sign was right, and its root-mean-square error was 4 µV/K, against 6 for guessing zero. It didn't follow their changes with composition.", "at_300_k_microvolt_per_k": 2.2, "its_standard_error_over_the_cells": 1.0, "at_other_broadenings_microvolt_per_k": {"0.05 eV": 3.0, "0.2 eV": 1.6}}, "density_of_states": {"method": "Our sums over the same levels, in r²SCAN without spin, by our plane-wave PAW DFT code, each broadened by exp(−x²/s²) with s = 0.15 eV, and counting both spins.", "known_error": "It wasn't checked against measurements. A measured Sommerfeld coefficient is larger than the bare one, by the electrons' coupling to vibrations and spins.", "at_the_fermi_level_per_ev_and_atom": 0.99, "bare_sommerfeld_coefficient_mj_per_k2_and_mole_of_atoms": 2.3, "by_depth_below_the_fermi_level_per_ev_and_atom": {"0.5 eV": 0.91, "1 eV": 0.76, "1.5 eV": 0.65, "2 eV": 0.49, "2.5 eV": 0.36, "3 eV": 0.34, "3.5 eV": 0.34, "4 eV": 0.28, "4.5 eV": 0.19, "5 eV": 0.12, "5.5 eV": 0.0, "6 eV": 0.0, "6.5 eV": 0.0, "7 eV": 0.0, "7.5 eV": 0.0, "8 eV": 0.0}}, "thermodynamics": {"method": "Our harmonic sums over the modes of cells 1 and 2, in r²SCAN without spin, by our plane-wave PAW DFT code, at constant volume and with no part for electrons or spins.", "known_error": "They weren't checked against measurements. They leave out anharmonicity, expansion, the glass transition and the configurational entropy.", "heat_capacity_j_per_g_k": {"100 K": 0.384, "150 K": 0.452, "200 K": 0.482, "250 K": 0.497, "300 K": 0.506, "400 K": 0.515, "500 K": 0.519, "600 K": 0.521}, "vibrational_entropy_at_300_k_j_per_k_and_mole_of_atoms": 39.4, "zero_point_energy_mev_per_atom": 25.0}, "notes_on_the_results": {"caution": ["Some or all of this alloy's cells have partly unmixed, into domains about as wide as a cell. So the values can depend on the cell's size, and needn't be a uniform glass's."]}, "run_times": ["r²SCAN ground state and Kubo–Greenwood sums in our DFT code, 6 runs (98 to 102 atoms): 470 to 556 s each on 16 vCPUs (AMD EPYC).", "r²SCAN relaxation, perturbation theory and Allen–Feldman sums in our DFT code, 2 runs (98 to 102 atoms): 3,689 to 5,169 s each on 16 vCPUs (AMD EPYC)."]}